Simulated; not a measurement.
{"formula": "CaAu9Bi2", "space_group": "P6_3/mmc", "property": "Bader charges", "method": {"name": "r²SCAN, with Bader's analysis of the density", "program": "our DFT code", "known_error": "In our tests on over 100 crystals, our DFT code's and VASP's mean charges of an element differed by 0.01 e in the median, and by about 0.3 e at most, in perchlorates, where our DFT code's match a calculation with all the electrons."}, "notes": ["Sites are numbered by element in the order of the structure's list, and are given only where an element's atoms differ by 0.05 e or more.", "A Bader charge is not an oxidation state: in a salt it's usually smaller, and in an alloy it also counts how the atoms share the space.", "Our own script averages the atoms' charges, and gives any maximum of the density on a bond between two like atoms of a non-metal or metalloid to those atoms.", "Electrons between the atoms, as in an electride, count as an atom's unless the density has a maximum there.", "The values leave out spin–orbit coupling."], "values": {"mean_charges_e": {"Ca": 1.54, "Au": -0.28, "Bi": 0.49}, "charges_of_unlike_sites_e": {"Au1": -0.3, "Au2": -0.31, "Au3": -0.33, "Au4": -0.26}, "mean_basin_volumes_Å3": {"Ca": 14.9, "Au": 21.0, "Bi": 25.1}}, "structure": {"cell": {"a": 5.593, "c": 18.719}, "sites": [["Ca", "2c", "1/3", "2/3", 0.25], ["Au", "2a", 0, 0, 0], ["Au", "2b", 0, 0, 0.25], ["Au", "2d", "1/3", "2/3", 0.75], ["Au", "12k", 0.1676, 0.3352, 0.6265], ["Bi", "4f", "1/3", "2/3", 0.0287]], "relaxed_in": "r²SCAN", "starting_structure": "a calculated one from the Alexandria database"}, "ground_state": {"method": "r²SCAN", "program": "our DFT code", "energy_above_hull_meV_per_atom": 34, "magnetic_order": "none"}, "run_times": {"this_property": ["Our DFT code, r²SCAN single point with Bader charges (24 atoms, 243 k-points): 32 s on 16 vCPUs (Intel Xeon)."]}}